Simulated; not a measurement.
{"fragment": "N2O", "formula": "N2O", "covered_by": "cod*, 2 in the cell, or 1.3 a nm²", "abbreviations": {"cod": "1,5-cyclooctadiene, C8H12"}, "face": "Ru(0001)", "about": "Part of a network of reactions for the thermal atomic layer deposition of Ru on itself. The slab was cut from the crystal at rev-vdW-DF2's lattice (a = 2.711, c = 4.276 Å), and is 6.4 Å thick, with its lowest 50% of atoms held. In rev-vdW-DF2's tests of this slab with Cl, CO and an adatom, a finer k-mesh than the energies' moved an energy of adsorption by up to 0.01 eV (0.5%), a wider cell (where the site was the same) by 0.01 eV (0.6%), and more held layers by 0.07 eV (3.3%), where the percentages are of those energies' mean size.", "method": "Plane-wave PAW DFT in our DFT code. rev-vdW-DF2 made the structures and vibrations, from starts that learned potentials proposed, and r²SCAN+rVV10, optB88-vdW and RPBE are single points on those structures. optB88-vdW is close kin to rev-vdW-DF2, so their agreement shows little. RPBE has no dispersion, so it binds large fragments too weakly, to the slab and to each other. A star marks what is adsorbed. Energies are electronic, with no zero-point energy unless they say so. PET-MAD ran with D3 dispersion. The slab is Ru100, with its lowest 50 atoms held, in a cell of 1.59 nm² by 25 Å, with a dipole correction. Its k-mesh is 2×2 shifted for structures and 3×3 shifted for energies, which are extrapolated from a Gaussian smearing of 0.2 eV. Each energy had a search for lower electronic states. rev-vdW-DF2's also tested for a magnet, and the other methods have spin only where it found one. In a bond or a structure the slab's atoms are marked (s) and the layer's (l), and z is from the slab's highest atom under the layer alone. Atoms count as bonded within 1.22 times the sum of their covalent radii plus 0.1 Å, and hollows of different stacking aren't told apart. Wavenumbers are with the slab held still, so by the reduced mass the stretch of a bond to one of its atoms is too low, by up to about half where that atom is much the lighter. The layer is held still too, so the stretch of a heavy atom's bond to one of its light atoms can be several times too low. The layer's copies are spectators, and whatever the equation names is added to them. Every structure has that same count, which stay whole on the slab but are arranged anew, and its energy is taken against the layer alone, as its own search arranged it, which needn't be the lowest way. What is added can squeeze the spectators into the rest of a small cell, which can cost more than on a wide face at this coverage. Only a metal atom that is added, bare or in a complex, may bond to spectators, and not if one of its ligands is their like. Any other bond to one counts as another species, and so as another step. Whether such a layer would form, or last at a process's temperature, isn't tested here.", "the_layer_alone_in_rev-vdW-DF2": {"copies_by_their_bonds": {"C to 2 Ru (×4); H to 1 Ru (×4)": 1, "C to 1 Ru (×4); H to 1 Ru (×2)": 1}}, "known_errors": ["Against 9 binding energies of H, O and small molecules on Ru, Rh and Ir, derived from measurements, the mean absolute error was 0.33 eV (29% of the mean size) in rev-vdW-DF2, 0.49 (43%) in r²SCAN+rVV10, 0.33 (29%) in optB88-vdW and 0.29 (25%) in RPBE. In rev-vdW-DF2, all of them were too strong. RPBE's error is mostly that of NH₃ and two alkanes, which it binds too weakly or not at all. In rev-vdW-DF2, 7 differences between them of over 0.2 eV (0.61 on average) were 25% off, and 100% had the right sign. So rev-vdW-DF2 missed our pass mark (0.2 eV and 25%, with differences under 50% off and 85% right in sign). Trends between faces are barely tested. No measured case had a halogen, a precursor or a large ligand, or was on Mo or a compound.", "That check is of clean faces. Among spectators only two values were checked, water's binding among O on Ru and CO's barrier to burning among O on Rh (with 0.44 of a layer, against the measured 0.5), and the mean absolute error was 0.18 eV (20% of the mean size) in rev-vdW-DF2, 0.33 (37%) in r²SCAN+rVV10, 0.18 (21%) in optB88-vdW and 0.27 (30%) in RPBE. These are too few for a pass.", "A lower arrangement may exist. A fragment that is no step's reactant has seldom had such a start.", "Of 161 random states and tops on covered faces, a search twice as long from another seed found one lower by over 0.1 eV for 29 (18%), by 1.12 eV at most, and only a higher one for 25. It found one for 1 of the 2 that had none.", "In 14 random cases with no spin in the narrower cells, VASP's r²SCAN+rVV10 gave the saddles' heights over their two ends within 0.008 eV of this program's on average (1.0% of their mean size), and 0.04 eV at worst."], "search": "The learned potential PET-MAD relaxed 56 starts, and then 48 changes to the lowest. The starts brought the free molecule down onto the layer or into a hole in it, or took its poses from the clean face, so a lower form may lie behind a barrier. Another learned potential relaxed the lowest again. DFT relaxed 5 of the proposed structures.", "reaction": "N2O(g) → N2O*", "its_energy_eV": {"covered": {"rev-vdW-DF2": -1.43, "r²SCAN+rVV10": -1.63, "optB88-vdW": -1.43, "RPBE": -0.18, "range": "1.45 eV, 124% of their mean size (0.20 eV without RPBE)", "signs": "agree"}}, "entrance": "PET-MAD pressed the molecule through the layer onto the slab and lifted it off in several ways, and DFT relaxed only the highest point of the lowest one or two, with the height of its centre held and springs that keep its bonds from stretching far, which can raise it. A point whose layer then moved by over 0.8 Å is passed over, so the easiest way in may be lower. It lay 5.5 Å from the slab, and at -0.12 eV against the free molecule in rev-vdW-DF2. So no clear barrier over the gas was seen, but the potential may hide one further in.", "in_rev-vdW-DF2": {"bonded": "N to 3 Ru; N to 1 Ru; O to 1 Ru", "bonds_to_the_slab_Å": {"N1–Ru(s)": [2.0, 2.07, 2.11], "N2–Ru(s)": [2.14], "O3–Ru(s)": [2.1]}, "own_bonds_Å": {"N1–N2": 1.38, "N2–O3": 1.39}, "bader_charge_e": -1.27, "bader_charges_e": {"N1": -0.63, "N2": -0.03, "O3": -0.61}, "work_function_eV": {"the_layer_alone": 3.68, "with_it": 3.86}, "wavenumbers_cm-1": "163 197 308 346 434 459 671 695 850", "to_the_nearest_spectators_Å": ["O3–H(l) 2.73", "N2–H(l) 3.04"], "structure_Å": "N1 0.00 0.00 0.81; N2 -1.15 -0.26 1.52; O3 -1.98 0.84 1.54; Ru(s) -1.29 -0.95 -0.50; Ru(s) 1.46 -0.93 -0.39; Ru(s) 0.13 1.54 -0.46; Ru(s) -2.56 1.41 -0.39; H(l) -3.93 -1.06 1.37; H(l) -2.63 -2.92 1.42"}, "notes": ["So that value says nothing of the layer's effect, and isn't given."], "run_times": ["a search for a fragment's layers with the learned potential PET-MAD (260 atoms): 7,534 s on 16 vCPUs (AMD EPYC).", "anneals by molecular dynamics, and relaxations with a learned potential, and not DFT (140 atoms): 61 s on one shared H100.", "relaxations with a learned potential, and not DFT, 2 runs (140 to 143 atoms): 1 s each on one shared H100.", "rev-vdW-DF2 relaxation of a slab in our DFT code, 10 runs (140 to 143 atoms): 216 to 799 s each on 16 vCPUs (AMD EPYC, Intel Xeon).", "rev-vdW-DF2 single point on a slab in our DFT code, with a search for lower electronic states, 4 runs (140 to 143 atoms): 154 to 1,271 s each on 16 vCPUs (AMD EPYC, Intel Xeon).", "a search for a fragment's poses with the learned potential PET-MAD (103 atoms): 631 s on 16 vCPUs (AMD EPYC).", "a search for a fragment's poses among spectators with the learned potential PET-MAD (143 atoms): 1,208 s on 16 vCPUs (Intel Xeon).", "r²SCAN+rVV10 single point on a slab in our DFT code, with a search for lower electronic states, 3 runs (140 to 143 atoms): 619 to 1,181 s each on 16 vCPUs (AMD EPYC, Intel Xeon).", "optB88-vdW single point on a slab in our DFT code, with a search for lower electronic states, 3 runs (140 to 143 atoms): 165 to 399 s each on 16 vCPUs (AMD EPYC, Intel Xeon).", "RPBE single point on a slab in our DFT code, with a search for lower electronic states, 3 runs (140 to 143 atoms): 106 to 314 s each on 16 vCPUs (AMD EPYC, Intel Xeon).", "rev-vdW-DF2 force constants of an adsorbate by finite differences in our DFT code (143 atoms): 860 s on 16 vCPUs (Intel Xeon).", "rev-vdW-DF2 relaxation with a molecule's height held in our DFT code, with the learned potential PET-MAD choosing the steps, 2 runs (143 atoms): 176 to 260 s each on 16 vCPUs (AMD EPYC, Intel Xeon)."]}